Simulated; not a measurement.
{"formula": "La15GdO24", "space_group": "C2", "property": "lattice thermal conductivity", "of": {"temperature_K": 600}, "method": {"name": "the phonons' Boltzmann equation with three-phonon, four-phonon and isotope scattering but none by spins, and wave-like tunnelling between branches, on forces from r²SCAN", "program": "The DFT code, phono3py 4.13 and FourPhonon 1.3, with our own scripts for the force constants", "known_error": "In our test of r²SCAN near 300 K on 7 crystals with such strongly damped phonons, it was typically a factor of 1.4 from the measured value, and mostly too low. None of those was a metal or a magnet, or held hydrogen."}, "notes": ["La and Gd are ordered here on sites with like surroundings, over which a real sample may mix them at random. The conductivity is the ordered model's. Scattering by disorder is left out, so the disordered alloy's may be several times lower, above all where it mixes unlike masses.", "The conductivity is a mean over directions, for the perfect lattice as it is at 0 K, whether or not that survives to this temperature.", "The force constants were fitted to the forces in 142 randomly displaced supercells, with Born charges found by perturbation theory with PBEsol, on the crystal as relaxed in that.", "The forces are those of the ferromagnetic state that was calculated, at 0 K. Heat that the spins carry is left out, and so is their scattering of phonons. That scattering would lower the lattice's part, above all where the spins are disordered. In our test at 300 K, MnF₂, MnO and MnTe, and NiO and Fe₂O₃ with a U, came out at 0.7 to 1.4 times their measured conductivities, but Cr₂O₃ at 3.4 times.", "The strongest bonds set the cubic forces' share, which says little of a loosely held atom.", "The carriers' medians are weighted by the heat that each mode carries, and that of the free path needn't be the product of the other two. These medians follow whichever modes still carry the heat, so more scattering can raise them.", "Branches are counted from the lowest at each wavevector.", "The phonons' mesh has 150 wavevectors, and a listed mode's share of the heat is that of all its equivalent wavevectors together. The modes nearest Γ also stand for the longer waves that the mesh misses, so their shares, and those of the lowest frequencies, depend on the mesh.", "Tunnelling between branches is in the conductivity, and is left out of the shares of the heat and of the medians.", "An element's sites are numbered in the order in which the structure lists them.", "The heat capacity and the diffusivity too are the vibrations' alone.", "Wavevectors q are in the reciprocal axes of the conventional cell.", "The remaining notes are on the crystal's structure and ground state.", "The gap in r²SCAN is typically 20 to 30% too narrow, by our tests.", "r²SCAN can choose the wrong magnetic order, or give one to a crystal that really has none."], "caution": "Some of these results are doubtful; see the notes after them.", "structure": {"cell": {"a": 16.01, "b": 11.339, "c": 11.338, "beta": 134.86}, "sites": [["La", "2a", 0, 0.0005, 0], ["La", "2a", 0, 0.5, 0], ["La", "2b", 0, 0.5573, 0.5], ["La", "4c", 0.0006, 0.2776, 0.7494], ["La", "4c", 0.0019, 0.7813, 0.7497], ["La", "4c", 0.2198, 0.0301, 0.4716], ["La", "4c", 0.2222, 0.5286, 0.973], ["La", "4c", 0.2493, 0.2775, 0.7768], ["La", "4c", 0.2484, 0.7808, 0.7193], ["Gd", "2b", 0, 0.0606, 0.5], ["O", "4c", 0.0974, 0.9126, 0.4916], ["O", "4c", 0.1025, 0.1506, 0.2134], ["O", "4c", 0.1024, 0.4068, 0.7128], ["O", "4c", 0.1022, 0.6507, 0.9911], ["O", "4c", 0.1256, 0.1346, 0.769], ["O", "4c", 0.129, 0.4184, 0.2776], ["O", "4c", 0.1282, 0.6415, 0.4794], ["O", "4c", 0.1289, 0.9182, 0.9823], ["O", "4c", 0.1348, 0.1758, 0.5162], ["O", "4c", 0.1394, 0.3799, 0.0175], ["O", "4c", 0.1405, 0.6762, 0.7617], ["O", "4c", 0.14, 0.8804, 0.2638]], "relaxed_in": "r²SCAN", "starting_structure": "a guess, made by putting other elements into another crystal's structure, and relaxing or resizing it with learned potentials"}, "values": {"conductivity_W_per_m_K": 3.2, "conductivity_by_axis_W_per_m_K": {"a": 3.1, "b": 3.2, "c": 3.2}, "isotopically_pure_conductivity_W_per_m_K": 3.2, "conductivity_in_100_nm_grains_W_per_m_K": 2.4, "conductivity_by_axis_within_one_100_nm_grain_W_per_m_K": {"a": 2.3, "b": 2.4, "c": 2.4}, "frequency_below_which_heat_is_carried_in_100_nm_grains_cm-1": {"50%": 51, "90%": 118}, "percent_of_heat_by_the_lowest_three_branches_in_100_nm_grains": 65, "lattice_thermal_diffusivity_mm2_per_s": 1.5, "isochoric_heat_capacity_MJ_per_m3_K": 2.19, "heat_carriers": {"median_free_path_nm": 41, "median_speed_km_per_s": 2.6, "median_lifetime_ps": 11, "percent_of_heat_capacity_that_carries_half_the_heat": 0.51}, "frequency_below_which_heat_is_carried_cm-1": {"50%": 46, "90%": 101}, "percent_of_heat_by_frequency_cm-1": {"0 to 20": 8, "20 to 40": 35, "40 to 60": 26, "60 to 80": 16, "80 to 100": 5, "100 to 120": 4, "120 to 140": 2, "over 140": 4}, "percent_of_heat_by_branch": {"1": 27, "2": 24, "3": 23, "4": 3, "5": 2, "6": 2, "7 to 120": 18}, "modes_that_carry_the_most_heat": [{"branch": 3, "at": "q = (0, 1/5, 0)", "equivalent_wavevectors": 2, "frequency_cm-1": 31, "speed_km_per_s": 5.2, "lifetime_ps": 33, "percent_of_heat": 3.8}, {"branch": 3, "at": "q = (1/3, 0, −1/5)", "equivalent_wavevectors": 2, "frequency_cm-1": 38, "speed_km_per_s": 5.3, "lifetime_ps": 19, "percent_of_heat": 2.9}, {"branch": 3, "at": "q = (1/3, 1/5, −1/5)", "equivalent_wavevectors": 4, "frequency_cm-1": 50, "speed_km_per_s": 5.2, "lifetime_ps": 11, "percent_of_heat": 2.7}, {"branch": 3, "at": "q = (0, 1/5, 1/5)", "equivalent_wavevectors": 4, "frequency_cm-1": 56, "speed_km_per_s": 5.2, "lifetime_ps": 8.9, "percent_of_heat": 2.5}, {"branch": 3, "at": "q = (0, 0, 1/5)", "equivalent_wavevectors": 2, "frequency_cm-1": 45, "speed_km_per_s": 5.2, "lifetime_ps": 13, "percent_of_heat": 2.4}, {"branch": 1, "at": "q = (1/3, 0, −1/5)", "equivalent_wavevectors": 2, "frequency_cm-1": 18, "speed_km_per_s": 2.6, "lifetime_ps": 62, "percent_of_heat": 2.3}, {"branch": 1, "at": "q = (1/3, 1/5, −1/5)", "equivalent_wavevectors": 4, "frequency_cm-1": 23, "speed_km_per_s": 2.4, "lifetime_ps": 42, "percent_of_heat": 2.2}, {"branch": 2, "at": "q = (1/3, 1/5, −1/5)", "equivalent_wavevectors": 4, "frequency_cm-1": 25, "speed_km_per_s": 2.7, "lifetime_ps": 32, "percent_of_heat": 2.1}], "heat_capacity_weighted_anharmonic_linewidth_percent_of_frequency": 5.2, "cubic_forces_at_classical_thermal_displacements_percent_of_harmonic": 21, "four_phonon_percent_of_heat_carrying_phonons_scattering": 5, "tunnelling_percent_of_conductivity": 22}, "ground_state": {"method": "r²SCAN", "program": "dft", "energy_above_hull_meV_per_atom": 5, "magnetic_order": "ferromagnetic", "kind_of_order_is_decided_in_this_method": false}, "notes_on_the_results": {"notes": ["The conductivity would be 5% higher without four-phonon scattering, and unchanged in the relaxation-time approximation.", "Our own correction for the longest sound waves, which phono3py's mesh samples poorly, gives 14% of the conductivity.", "The grains' walls are taken to scatter every phonon. The conductivity in grains includes 0.72 W/(m K) of tunnelling, which was calculated again with the walls' scattering added to the modes' widths. The values by axis within one grain include tunnelling.", "Tunnelling isn't calculated again for the mean values without four-phonon scattering and with one isotope of each element, but is held at 0.72 W/(m K).", "By the fitted force constants, the lowest optical mode at Γ is 75 cm⁻¹, with 94% of its kinetic energy on La (42% on La5 and 29% on La4); and the lowest mode of the waves that double the cell, at q = (0, 0, 1/2), is 47 cm⁻¹, moving the atoms mostly along a, with 88% of its kinetic energy on La (20% on La7 and 14% on La5) and 12% on O. A mode can be low because its atoms are heavy, so these shares needn't show which atom is held most loosely.", "At 600 K its phonons are strongly damped. Heat then also shifts their frequencies, which is left out, and can change the value by a third or more.", "A separate calculation of its harmonic spectrum, by frozen waves, found no imaginary mode at its own wavevectors.", "The remaining notes are on the crystal's structure and ground state.", "The magnetic order is undecided, since the lowest states are too close to rank with confidence. The spins lie 9.8 Å or more apart and hardly couple, so they would be paramagnetic at all but the lowest temperatures."]}, "run_times": {"this_property": ["Drawing of randomly displaced supercells: 10 s on 4 vCPUs (AMD EPYC).", "r²SCAN single point, 146 runs (spin-polarised): from 41 s (120 atoms, 2 k-points) to 4.5 min (200 atoms, 4 k-points) on 16 vCPUs, summing to 5.2 h.", "PBEsol single point, 2 runs (40 atoms, spin-polarised): 23 s (16 k-points) and 59 s (4×4×4 k-mesh) on 16 vCPUs (AMD EPYC).", "PBEsol relaxation (40 atoms, 16 k-points, spin-polarised, 5 steps): 36 s on 16 vCPUs (AMD EPYC).", "PBEsol single point with band energies, 2 runs (40 atoms, 4×4×4 k-mesh, spin-polarised): 96 s (bands at 11 k-points) and 2.2 min (bands at 53 k-points) on 16 vCPUs (AMD EPYC).", "PBEsol DFPT permittivity and Born charges with their ground state (40 atoms, 16 k-points, further k-points of its own for the field's response, spin-polarised): 2.1 min on 16 vCPUs (AMD EPYC).", "phono3py and FourPhonon, phonon Boltzmann transport with three-phonon scattering and randomly sampled four-phonon processes, after a fit of force constants to given forces (40 atoms, 150 three-phonon q-points): 60 min on 16 vCPUs (Intel Xeon).", "Together these used 101 vCPU-hours."]}}